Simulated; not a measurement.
{"formula": "Ba2PdGa2", "space_group": "C2/m", "property": "Bader charges", "method": {"name": "r²SCAN, with Bader's analysis of the density", "program": "our DFT code", "known_error": "In our tests on over 100 crystals, our DFT code's and VASP's mean charges of an element differed by 0.01 e in the median, and by about 0.3 e at most, in perchlorates, where our DFT code's match a calculation with all the electrons."}, "notes": ["Sites are numbered by element in the order of the structure's list, and are given only where an element's atoms differ by 0.05 e or more.", "A Bader charge is not an oxidation state: in a salt it's usually smaller, and in an alloy it also counts how the atoms share the space.", "Our own script averages the atoms' charges, and gives any maximum of the density on a bond between two like atoms of a non-metal or metalloid to those atoms.", "Electrons between the atoms, as in an electride, count as an atom's unless the density has a maximum there."], "values": {"mean_charges_e": {"Ba": 1.12, "Pd": -1.08, "Ga": -0.58}, "charges_of_unlike_sites_e": {"Ba1": 1.15, "Ba2": 1.09, "Ga1": -0.2, "Ga2": -0.95}, "mean_basin_volumes_Å3": {"Ba": 30.5, "Pd": 27.0, "Ga": 29.3}}, "structure": {"cell": {"a": 12.575, "b": 4.359, "c": 11.949, "beta": 116.41}, "sites": [["Ba", "4i", 0.0101, 0, 0.1576], ["Ba", "4i", 0.1884, 0, 0.6132], ["Pd", "4i", 0.3048, 0, 0.1661], ["Ga", "4i", 0.2965, 0, 0.9428], ["Ga", "4i", 0.4904, 0, 0.6215]], "relaxed_in": "r²SCAN", "starting_structure": "a calculated one from the Alexandria database"}, "ground_state": {"method": "r²SCAN", "program": "our DFT code", "energy_above_hull_meV_per_atom": 74, "magnetic_order": "none"}, "run_times": {"this_property": ["Our DFT code, r²SCAN single point with Bader charges (10 atoms, 384 k-points): 28 s on 16 vCPUs (Intel Xeon)."]}}